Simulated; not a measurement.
{"material": "amorphous SiO₂/largely crystalline HfO₂ with an oxide layer of 50% Dy and 50% In, at 3.6×10¹⁴ cations/cm²", "family": "thinner and thicker dipole layers between amorphous silica and largely crystalline hafnia", "design": {"dopant": "Dy", "codopant": "In", "share": 50, "cations": 4}, "added_cations_1e14_per_cm2": {"Dy": 1.81, "In": 1.81}, "method": "Learned potentials made this structure. NEP89 quenched the two films, and PET-MAD relaxed them, and then, with every mass set to 25 u, melted the middle of the stack at 5000 K, held it at 3200 K for 4.5 ps, cooled it to 1400 K in 9 ps and then to 100 K, and relaxed it. r²SCAN in our DFT code at 500 eV (PAW, Γ point, dipole correction) then relaxed it for up to 12 steps, towards 0.12 eV/Å. Atoms tagged 0 stayed where the potentials put them, and those tagged 2 moved as one body. The undoped stacks' and crystalline oxides' values were calculated beforehand in our DFT code, with the same PAW files. A threshold shift is the vacuum step of a blank, which is the same stack with a layer of HfO₂, less this stack's. The learned potential is poor for open 4f shells, so it melted Y in place of Dy, and only the DFT relaxation tells the two apart. There Dy is trivalent, with its 4f electrons held in the core, so their levels are left out of the gap. The blank's layer has as many cations as this one. What HSE06 adds to the blank is taken from a blank with eight. No cell was tested for whether bonds still join the silica to the hafnia.", "check_against_measurements": "At this dose the method failed its check. With La, Al and Y, mean shifts from the blank were 0.165 V off, where predicting no shift gives 0.166, though the three came out in the measured order. From the stack with no layer, which wasn't the check's zero, they were 0.05 V off. The measured values were interpolated or scaled from other doses, and the other elements and quantities are unchecked at this one. Measured with Dy alone, in other stacks: about −0.25 V from a 1 nm cap, of which an unknown share reached the interface (Van Elshocht et al., Journal of Vacuum Science and Technology B 27, 209, 2009). No measured shift was compared for In.", "limits": "There is no silicon channel, gate metal or fixed charge, and the layer was put at the interface by hand. The potentials have no explicit long-range electrostatics. PET-MAD's energies favour large dipoles more than r²SCAN's do, so it probably exaggerates differences between layers. The slab's free faces can set its gap. The melt's height is fixed by an assumed volume for each oxide, which the added thickness mostly repeats.", "note": "This is one small glass. Its step scatters from glass to glass by 0.6 to 1.2 V, depending on the layer, so only the mean of many is a prediction. A state's shares are as our DFT code divides it among the atoms, and another division would give other shares.", "caution": "Some of these results are doubtful; see the notes after them.", "zero_of_the_shifts": "The blank only adds HfO₂ to HfO₂, which should shift nothing, yet its vacuum step lies 0.21 ± 0.05 V from that of the stack with no layer, for an unknown cause. So the zero of these shifts is unsure by about that much, and those from the blank were mostly more negative than the measured ones. This layer's mean shift is negative from the blank and positive from the stack with no layer, so the calculation doesn't show which way it moves a threshold.", "threshold_shift_of_all_cells_V": {"mean": -0.118, "standard_error": 0.064, "cells": 128, "mean_from_the_stack_with_no_layer": 0.095}, "r2SCAN": {"vacuum_step_hafnia_less_silica_eV": -1.474, "slab_gap_eV": 3.579, "highest_filled_state_shares": {"Si": 0.0, "O": 0.95, "Hf": 0.05, "Dy": 0.0, "In": 0.0}, "lowest_empty_state_shares": {"Si": 0.04, "O": 0.56, "Hf": 0.07, "Dy": 0.01, "In": 0.32}, "threshold_shift_V": -0.462, "largest_force_left_eV_per_angstrom": 0.092, "dopants": {"Dy": {"effective_coordination_number": 5.3, "oxygen_bond_angstrom": 2.279, "share_of_its_oxygens_on_Si": 0.18, "share_of_its_oxygens_on_Hf": 0.91}, "In": {"effective_coordination_number": 4.34, "oxygen_bond_angstrom": 2.08, "share_of_its_oxygens_on_Si": 0.5, "share_of_its_oxygens_on_Hf": 0.62}}, "Si_O_Si_bridges": 43, "oxygens_on_one_Si": 10, "O_O_bonds": 0}, "structure_from_the_learned_potentials": {"cell_angstrom": [10.5, 10.5, 28.0], "elements": "Si O O O O Si Si O O O Si O Si O O Si Si O Si Si O O O O O O O Si O O Si O O O O O O O Si O Si Si O O Si O Si O O O O Si O O O O Si O O O Si O O Si O O Si O O Si Si Si O Hf Hf O O O O O O O O Hf O Hf O O O O O Hf O Hf O Hf O O O O O Hf Hf O O Hf Hf O O O O O Hf Hf O O O O Hf Hf O O O O Hf Hf O O O O Hf Hf O O Hf Hf O Hf Hf O O O Hf O Dy O O Dy O O In O O In", "tags": "0000010110110111001010101011001011000011011001010110110111100001101001002212221211111122212121211221211122121112221111221221121112222221122122111111111111", "positions_angstrom": [[2.89, 8.423, 5.874], [7.888, 6.806, 6.222], [8.286, 2.009, 7.2], [9.665, 8.575, 5.726], [4.387, 8.602, 5.298], [5.81, 10.407, 13.091], [6.776, 9.222, 8.755], [4.316, 4.006, 9.396], [9.518, 1.254, 13.844], [8.072, 8.752, 7.891], [10.49, 8.655, 13.764], [9.877, 3.677, 9.804], [1.938, 3.24, 6.94], [7.012, 0.142, 9.46], [8.155, 5.372, 13.107], [8.964, 5.028, 9.929], [1.843, 8.073, 8.415], [3.144, 2.26, 6.461], [9.693, 5.748, 12.652], [1.388, 6.0, 6.415], [5.77, 2.144, 10.624], [4.971, 0.527, 5.708], [0.196, 9.774, 12.607], [1.742, 9.541, 5.516], [7.468, 4.925, 10.659], [8.966, 5.626, 8.41], [9.784, 5.907, 11.034], [6.839, 5.375, 12.124], [0.643, 9.047, 7.873], [0.4, 2.81, 6.636], [9.921, 2.085, 10.098], [2.182, 4.626, 6.178], [4.374, 7.257, 10.446], [5.459, 4.663, 12.627], [7.006, 9.18, 5.463], [5.868, 2.868, 6.153], [1.496, 6.551, 7.947], [10.315, 5.756, 6.118], [2.854, 6.877, 10.874], [6.593, 8.24, 9.993], [8.16, 8.385, 6.297], [7.041, 1.135, 10.702], [6.989, 0.483, 12.166], [10.125, 0.452, 6.246], [8.85, 5.644, 6.786], [0.283, 1.58, 11.376], [0.329, 9.528, 6.336], [2.0, 8.009, 10.03], [4.987, 1.571, 8.212], [8.413, 1.89, 10.594], [2.936, 6.846, 12.488], [9.874, 1.693, 7.218], [7.279, 1.785, 16.236], [5.171, 9.195, 12.204], [2.157, 7.042, 5.438], [6.387, 6.948, 12.187], [5.6, 7.944, 11.218], [2.378, 5.41, 10.391], [10.193, 7.168, 13.228], [5.635, 9.435, 7.628], [4.702, 1.822, 6.619], [6.578, 3.609, 8.514], [3.113, 8.473, 7.49], [0.24, 0.892, 12.845], [1.602, 1.311, 13.698], [1.97, 3.516, 8.525], [2.772, 3.936, 9.866], [10.328, 1.296, 8.702], [8.047, 4.34, 6.322], [5.365, 2.823, 9.209], [7.188, 3.207, 7.044], [5.518, 9.542, 6.015], [3.536, 2.127, 20.874], [0.035, 0.656, 22.267], [9.826, 10.11, 18.376], [7.031, 2.126, 20.879], [5.28, 4.614, 22.644], [5.286, 7.055, 22.695], [5.18, 8.561, 19.169], [5.287, 9.863, 22.64], [6.529, 10.188, 14.549], [6.763, 4.416, 17.222], [0.126, 8.485, 17.247], [3.6, 9.739, 18.444], [1.823, 3.467, 19.068], [1.893, 7.875, 16.486], [0.032, 4.654, 20.687], [0.03, 7.378, 20.882], [0.041, 9.905, 20.683], [2.608, 0.995, 18.325], [1.788, 9.86, 22.638], [5.557, 5.973, 16.985], [3.533, 4.655, 20.688], [3.059, 6.313, 18.98], [0.033, 2.129, 20.881], [0.232, 4.322, 18.146], [2.168, 8.381, 19.022], [3.534, 7.375, 20.884], [8.781, 4.614, 22.643], [9.001, 3.452, 18.812], [7.038, 7.373, 20.876], [1.064, 4.706, 15.079], [8.562, 0.37, 15.363], [2.313, 6.22, 15.252], [1.788, 1.802, 22.69], [3.536, 0.656, 22.265], [3.966, 5.641, 13.721], [8.78, 7.058, 22.702], [8.179, 9.569, 16.885], [4.66, 1.003, 13.564], [3.785, 2.22, 16.249], [3.54, 9.9, 20.684], [7.034, 5.908, 22.271], [8.782, 3.244, 21.169], [5.392, 2.665, 18.97], [6.866, 7.418, 17.401], [5.247, 6.142, 15.094], [1.251, 8.685, 14.752], [7.033, 0.658, 22.27], [8.783, 8.494, 21.167], [5.402, 10.499, 17.586], [1.781, 4.61, 22.643], [8.788, 9.867, 22.635], [8.193, 0.739, 18.712], [7.267, 2.701, 18.091], [1.783, 8.491, 21.167], [1.322, 6.029, 18.236], [2.857, 9.651, 16.524], [4.062, 4.852, 17.98], [5.281, 1.807, 22.697], [5.283, 3.246, 21.169], [5.287, 8.492, 21.168], [1.777, 7.052, 22.696], [7.034, 9.904, 20.686], [0.029, 5.906, 22.272], [6.909, 9.386, 18.494], [1.128, 3.291, 16.546], [1.784, 3.244, 21.167], [3.531, 5.906, 22.274], [3.794, 7.279, 17.394], [8.782, 1.806, 22.696], [7.035, 4.651, 20.688], [3.563, 2.813, 18.18], [10.132, 5.474, 16.368], [8.864, 7.489, 16.45], [9.15, 8.973, 14.654], [2.663, 2.807, 10.989], [1.765, 1.05, 16.019], [10.197, 0.69, 16.63], [8.743, 8.568, 19.091], [3.226, 2.333, 12.822], [0.124, 4.632, 13.35], [2.894, 3.992, 14.025], [5.356, 1.0, 15.762]]}, "structure_after_r2SCAN": {"cell_angstrom": [10.5, 10.5, 28.0], "elements": "Si O O O O Si Si O O O Si O Si O O Si Si O Si Si O O O O O O O Si O O Si O O O O O O O Si O Si Si O O Si O Si O O O O Si O O O O Si O O O Si O O Si O O Si O O Si Si Si O Hf Hf O O O O O O O O Hf O Hf O O O O O Hf O Hf O Hf O O O O O Hf Hf O O Hf Hf O O O O O Hf Hf O O O O Hf Hf O O O O Hf Hf O O O O Hf Hf O O Hf Hf O Hf Hf O O O Hf O Dy O O Dy O O In O O In", "tags": "0000010110110111001010101011001011000011011001010110110111100001101001002212221211111122212121211221211122121112221111221221121112222221122122111111111111", "positions_angstrom": [[2.89, 8.423, 5.874], [7.888, 6.806, 6.222], [8.286, 2.009, 7.2], [9.665, 8.575, 5.726], [4.387, 8.602, 5.298], [5.832, 10.251, 13.011], [6.776, 9.222, 8.755], [4.329, 3.992, 9.419], [9.6, 1.052, 13.72], [8.072, 8.752, 7.891], [10.555, 8.482, 13.652], [9.902, 3.649, 9.808], [1.938, 3.24, 6.94], [7.063, 0.152, 9.41], [8.147, 5.255, 13.074], [8.98, 4.995, 9.907], [1.843, 8.073, 8.415], [3.144, 2.26, 6.461], [9.694, 5.578, 12.617], [1.388, 6.0, 6.415], [5.786, 2.102, 10.62], [4.971, 0.527, 5.708], [0.253, 9.56, 12.449], [1.742, 9.541, 5.516], [7.487, 4.866, 10.614], [8.966, 5.626, 8.41], [9.775, 5.882, 11.023], [6.841, 5.286, 12.071], [0.643, 9.047, 7.873], [0.4, 2.81, 6.636], [9.926, 2.054, 10.099], [2.182, 4.626, 6.178], [4.402, 7.112, 10.38], [5.451, 4.566, 12.512], [7.006, 9.18, 5.463], [5.868, 2.868, 6.153], [1.496, 6.551, 7.947], [10.315, 5.756, 6.118], [2.872, 6.821, 10.84], [6.584, 8.231, 9.975], [8.16, 8.385, 6.297], [7.068, 1.101, 10.684], [7.004, 0.336, 12.086], [10.125, 0.452, 6.246], [8.85, 5.644, 6.786], [0.324, 1.444, 11.295], [0.329, 9.528, 6.336], [2.035, 7.983, 10.024], [4.987, 1.571, 8.212], [8.426, 1.894, 10.646], [2.968, 6.816, 12.452], [9.874, 1.693, 7.218], [7.348, 1.61, 16.094], [5.132, 9.068, 12.147], [2.157, 7.042, 5.438], [6.421, 6.865, 12.133], [5.598, 7.836, 11.169], [2.354, 5.355, 10.406], [10.283, 6.919, 13.31], [5.635, 9.435, 7.628], [4.702, 1.822, 6.619], [6.578, 3.609, 8.514], [3.113, 8.473, 7.49], [0.311, 0.681, 12.718], [1.688, 1.075, 13.549], [1.97, 3.516, 8.525], [2.778, 3.898, 9.862], [10.328, 1.296, 8.702], [8.047, 4.34, 6.322], [5.377, 2.811, 9.217], [7.188, 3.207, 7.044], [5.518, 9.542, 6.015], [3.588, 1.911, 20.687], [0.087, 0.441, 22.08], [9.883, 9.887, 18.204], [7.083, 1.911, 20.691], [5.332, 4.398, 22.457], [5.338, 6.84, 22.508], [5.241, 8.314, 18.984], [5.339, 9.648, 22.453], [6.564, 9.998, 14.45], [6.81, 4.194, 17.071], [0.152, 8.24, 17.068], [3.674, 9.526, 18.278], [1.858, 3.262, 18.884], [1.94, 7.662, 16.358], [0.084, 4.439, 20.5], [0.082, 7.162, 20.694], [0.092, 9.69, 20.496], [2.65, 0.772, 18.148], [1.84, 9.645, 22.451], [5.623, 5.764, 16.835], [3.584, 4.44, 20.501], [3.121, 6.083, 18.806], [0.085, 1.914, 20.694], [0.271, 4.122, 17.959], [2.225, 8.164, 18.831], [3.585, 7.16, 20.697], [8.833, 4.398, 22.455], [9.053, 3.246, 18.652], [7.089, 7.158, 20.688], [1.08, 4.486, 14.916], [8.622, 0.193, 15.233], [2.32, 6.027, 15.106], [1.839, 1.587, 22.503], [3.588, 0.441, 22.078], [3.943, 5.505, 13.621], [8.831, 6.843, 22.514], [8.264, 9.357, 16.718], [4.713, 0.873, 13.476], [3.812, 2.027, 16.091], [3.591, 9.685, 20.496], [7.086, 5.692, 22.084], [8.834, 3.028, 20.982], [5.425, 2.455, 18.8], [6.942, 7.218, 17.196], [5.274, 5.926, 14.96], [1.303, 8.586, 14.645], [7.084, 0.443, 22.082], [8.835, 8.278, 20.979], [5.466, 10.308, 17.454], [1.833, 4.395, 22.456], [8.839, 9.651, 22.447], [8.267, 0.527, 18.537], [7.317, 2.49, 17.956], [1.834, 8.276, 20.979], [1.401, 5.818, 18.024], [2.943, 9.42, 16.377], [4.127, 4.632, 17.811], [5.333, 1.592, 22.51], [5.334, 3.03, 20.982], [5.338, 8.276, 20.98], [1.829, 6.837, 22.509], [7.086, 9.688, 20.499], [0.08, 5.691, 22.085], [6.971, 9.144, 18.305], [1.163, 3.07, 16.367], [1.836, 3.029, 20.98], [3.582, 5.69, 22.087], [3.852, 7.053, 17.229], [8.833, 1.591, 22.509], [7.086, 4.436, 20.5], [3.593, 2.6, 18.018], [10.167, 5.26, 16.21], [8.908, 7.279, 16.189], [9.178, 8.818, 14.468], [2.66, 2.717, 10.925], [1.835, 0.788, 15.842], [10.271, 0.477, 16.481], [8.793, 8.356, 18.924], [3.283, 2.166, 12.711], [0.092, 4.38, 13.209], [2.895, 3.828, 13.88], [5.421, 0.843, 15.652]]}, "notes_on_the_results": {"known_limit": "Where our DFT code holds a lanthanide's 4f shell in the core, it uses pslibrary's PAW files with an added f projector. That projector was set by agreement with VASP, so a repeat in VASP isn't wholly independent. "}, "run_times": ["melt and quench of 2 cells with the learned potential PET-MAD, 64 runs (154 atoms): 1,740 to 5,097 s each on 4 vCPUs (AMD EPYC, Intel Xeon).", "r²SCAN relaxation in our DFT code, 128 runs (154 atoms): 79 to 1,364 s each on 16 vCPUs (AMD EPYC, Intel Xeon).", "HSE06 single point in our DFT code, 4 runs (154 atoms): 399 to 471 s each on 16 vCPUs (AMD EPYC)."]}